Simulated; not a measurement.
{"formula": "MnNi", "space_group": "Pm-3m", "property": "lattice thermal conductivity", "of": {"temperature_K": 300}, "method": {"name": "the phonons' Boltzmann equation with three-phonon, four-phonon and isotope scattering but none by electrons or spins, and wave-like tunnelling between branches, on forces from r²SCAN", "program": "The DFT code, phono3py 4.13 and FourPhonon 1.3, with our own scripts for the force constants", "known_error": "In our test on six metals, against the lattice's part in published calculations that have the electrons' scattering, three came within 15% and three were about 2 to 4 times too high, and four carbides and nitrides that we checked for their high values were 4 to 9 times too high."}, "notes": ["The conductivity is a mean over directions, for the perfect lattice as it is at 0 K, whether or not that survives to this temperature.", "The force constants were fitted to the forces in 72 randomly displaced supercells, without the long-range forces of Born charges, which need a gap.", "The forces are those of its ferromagnetic order at 0 K. Heat that the spins carry is left out, and so is their scattering of phonons.", "In r²SCAN the crystal has no gap, or one of under 0.1 eV. Heat that electrons carry, which is most of a good metal's, is left out, and so is their scattering of phonons. In our test, InAs, InSb and black phosphorus, whose calculated gaps are under 0.1 eV, came within 13% of their measured conductivities. Cu, TiC and θ-TaN came within 15% of the lattice's part in published calculations that have that scattering, but W was 4 times as high. Al was about 2 to 3.5 times as high as published even without it.", "The strongest bonds set the cubic forces' share, which says little of a loosely held atom.", "The carriers' medians are weighted by the heat that each mode carries, and that of the free path needn't be the product of the other two. These medians follow whichever modes still carry the heat, so more scattering can raise them.", "Branches are counted from the lowest at each wavevector.", "The phonons' mesh has 9,261 wavevectors, and a listed mode's share of the heat is that of all its equivalent wavevectors together. The modes nearest Γ also stand for the longer waves that the mesh misses, so their shares, and those of the lowest frequencies, depend on the mesh.", "The grains' walls are taken to scatter every phonon.", "The heat capacity and the diffusivity too are the vibrations' alone.", "The supercells' electrons are smeared by 0.2 eV, which weakens any anomaly that comes from the Fermi surface.", "Wavevectors q are in the reciprocal axes of the conventional cell.", "The remaining notes are on the crystal's structure and ground state.", "r²SCAN can give a metal moments that are too large, or that the real one lacks, and can choose the wrong order.", "r²SCAN's large moments on Mn made several metals' volumes over 5% too large in our tests."], "structure": {"cell": {"a": 2.921}, "sites": [["Mn", "1a", 0, 0, 0], ["Ni", "1b", 0.5, 0.5, 0.5]], "relaxed_in": "r²SCAN", "starting_structure": "a calculated one from the Materials Project"}, "values": {"conductivity_W_per_m_K": 38, "isotopically_pure_conductivity_W_per_m_K": 44, "conductivity_in_100_nm_grains_W_per_m_K": 27, "lattice_thermal_diffusivity_mm2_per_s": 13, "isochoric_heat_capacity_MJ_per_m3_K": 3.05, "heat_carriers": {"median_free_path_nm": 30, "median_speed_km_per_s": 2.9, "median_lifetime_ps": 11, "percent_of_heat_capacity_that_carries_half_the_heat": 10}, "frequency_below_which_heat_is_carried_cm-1": {"50%": 154, "90%": 226}, "percent_of_heat_by_frequency_cm-1": {"0 to 50": 7, "50 to 75": 6, "75 to 100": 6, "100 to 125": 11, "125 to 150": 15, "150 to 175": 22, "175 to 200": 16, "200 to 225": 6, "225 to 250": 8, "over 250": 2}, "percent_of_heat_by_branch": {"1": 26, "2": 27, "3": 33, "4": 9, "5": 6, "6": 0}, "modes_that_carry_the_most_heat": [{"branch": 3, "at": "q = (1/21, 0, 0)", "equivalent_wavevectors": 6, "frequency_cm-1": 28, "speed_km_per_s": 5.1, "lifetime_ps": 160, "percent_of_heat": 2.1}, {"branch": 3, "at": "q = (1/7, 2/21, 1/21)", "equivalent_wavevectors": 48, "frequency_cm-1": 120, "speed_km_per_s": 5.4, "lifetime_ps": 13, "percent_of_heat": 1.0}, {"branch": 3, "at": "q = (4/21, 1/7, 1/21)", "equivalent_wavevectors": 48, "frequency_cm-1": 157, "speed_km_per_s": 4.7, "lifetime_ps": 16, "percent_of_heat": 0.9}, {"branch": 3, "at": "q = (4/21, 2/21, 1/21)", "equivalent_wavevectors": 48, "frequency_cm-1": 140, "speed_km_per_s": 5.0, "lifetime_ps": 14, "percent_of_heat": 0.9}, {"branch": 3, "at": "q = (1/21, 1/21, 0)", "equivalent_wavevectors": 12, "frequency_cm-1": 47, "speed_km_per_s": 6.0, "lifetime_ps": 27, "percent_of_heat": 0.9}, {"branch": 3, "at": "q = (4/21, 1/7, 2/21)", "equivalent_wavevectors": 48, "frequency_cm-1": 166, "speed_km_per_s": 4.5, "lifetime_ps": 15, "percent_of_heat": 0.8}, {"branch": 3, "at": "q = (5/21, 2/21, 1/21)", "equivalent_wavevectors": 48, "frequency_cm-1": 159, "speed_km_per_s": 4.5, "lifetime_ps": 14, "percent_of_heat": 0.8}, {"branch": 1, "at": "q = (2/21, 1/21, 0)", "equivalent_wavevectors": 24, "frequency_cm-1": 34, "speed_km_per_s": 4.1, "lifetime_ps": 29, "percent_of_heat": 0.7}], "heat_capacity_weighted_anharmonic_linewidth_percent_of_frequency": 0.34, "cubic_forces_at_classical_thermal_displacements_percent_of_harmonic": 13, "four_phonon_percent_of_heat_carrying_phonons_scattering": 13, "tunnelling_percent_of_conductivity": 0}, "ground_state": {"method": "r²SCAN", "program": "dft", "energy_above_hull_meV_per_atom": 0, "magnetic_order": "ferromagnetic"}, "notes_on_the_results": {"notes": ["The conductivity would be 21% higher without four-phonon scattering, and 8% lower in the relaxation-time approximation.", "Our own correction for the longest sound waves, which phono3py's mesh samples poorly, gives 2% of the conductivity.", "A separate calculation of its harmonic spectrum, by frozen waves, found no imaginary mode at its own wavevectors."]}, "run_times": {"this_property": ["Drawing of randomly displaced supercells: 1 s on 4 vCPUs (AMD EPYC).", "r²SCAN single point, 76 runs (spin-polarised): from 48 s (18 atoms, 72 k-points) to 19 min (30 atoms, 120 k-points) on 16 vCPUs, summing to 3.0 h.", "phono3py and FourPhonon, phonon Boltzmann transport with three-phonon scattering and randomly sampled four-phonon processes, after a fit of force constants to given forces (2 atoms, 9,261 three-phonon q-points): 2.4 min on 16 vCPUs (AMD EPYC).", "Together these used 48 vCPU-hours."]}}